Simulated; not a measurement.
{"formula": "YScZn3", "space_group": "C2/m", "property": "orbital make-up of the electronic states", "method": {"name": "r²SCAN, with Löwdin's projections of the states", "program": "our DFT code", "known_error": "In our tests on 61 crystals, our DFT code and VASP agreed within 0.05 eV on a centre and 1 point on a share nine times in ten, but another choice of orbitals often changes a share by 10 to 60% of itself, and typically moves a centre by 0.1 eV, or by 0.3 for an early metal's d and 0.7 for a metal's p."}, "notes": ["Our DFT code projects the states on free atoms' orbitals, made orthogonal by Löwdin's method, and our own script averages over energy, so counts and shares are approximate.", "A shell's centre is the mean energy of the middle 80% of its filled states, over all its element's atoms, and its marks are the means around their 10% and 90% points. Its count includes its share of the bonds, so a formally empty shell has one too.", "In our tests against measurement (in arXiv:1505.05245 and arXiv:2007.11150), r²SCAN put the d states of Zn and Cd 1.6 to 3.2 eV too high.", "Energies are from the Fermi level, and states are counted down to −17 eV. A shell may have gaps between its marks, so its centre is a mean and needn't be a level. Weight in a distant band can pull a mark far out, and the centre too.", "Densities of states are of both spins, and are converged to about 5%, except beside narrow peaks and in dips. Those at the Fermi level are averaged over about 0.1 eV, so beside a steep edge they take in its tail.", "The rest of the states lies in shells that aren't named, such as most elements' outer s, or in no orbital, as between the atoms. Most metals' empty p shells aren't projected on, so their neighbours' counts and shares take in part of that weight.", "The d shells of Y and Sc are wide enough to take in part of the neighbours' states, so their weight in the filled states and at the Fermi level can be too high."], "values": {"filled_shells": {"Y 4d": {"electrons_per_atom": 2.5, "centre_eV": -1.77, "lower_mark_eV": -5.3, "upper_mark_eV": -0.4}, "Sc 3d": {"electrons_per_atom": 2.2, "centre_eV": -1.49, "lower_mark_eV": -4.9, "upper_mark_eV": -0.3}, "Zn 3d": {"electrons_per_atom": 9.9, "centre_eV": -7.4, "lower_mark_eV": -7.8, "upper_mark_eV": -7.0}}, "states_at_the_fermi_level_per_eV_per_atom": 0.39, "mean_states_per_eV_per_atom_in_ranges_from_the_fermi_level": {"−1.5 to 0 eV": 0.62, "−0.3 to 0 eV": 0.38, "0 to 0.3 eV": 0.49, "0 to 1.5 eV": 0.74}, "shares_at_the_fermi_level_percent": {"Sc 3d": 42, "Y 4d": 31, "Zn 3d": 1, "the rest": 26}, "states_at_the_fermi_level_per_eV_per_atom_of_its_element": {"Y 4d": 0.61, "Sc 3d": 0.83, "Zn 3d": 0.01}}, "structure": {"cell": {"a": 17.163, "b": 4.304, "c": 5.435, "beta": 103.03}, "sites": [["Y", "4i", 0.0715, 0, 0.3038], ["Sc", "4i", 0.2764, 0, 0.3205], ["Zn", "4i", 0.1469, 0, 0.8569], ["Zn", "4i", 0.3241, 0, 0.8528], ["Zn", "4i", 0.4439, 0, 0.2418]], "relaxed_in": "r²SCAN", "starting_structure": "a calculated one from the Alexandria database"}, "ground_state": {"method": "r²SCAN", "program": "our DFT code", "energy_above_hull_meV_per_atom": 89, "magnetic_order": "none"}, "notes_on_the_results": {"notes": ["Within 1.5 eV of the Fermi level the density of states, per eV and atom and averaged over about 0.1 eV, is highest (1.08) at +0.85 eV. Within 1.5 eV of the Fermi level it is lowest (0.37) at −0.15 eV."]}, "run_times": {"this_property": ["Our DFT code, r²SCAN single point with density of states (10 atoms, 567 k-points, 3,328-point k-mesh for the density of states): 39 s on 16 vCPUs (AMD EPYC)."]}}